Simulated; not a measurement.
{"formula": "CaAl9ZrO15(BO3)", "space_group": "P6_3/m", "property": "phonon spectrum", "method": {"name": "harmonic phonons by finite displacements in r²SCAN", "program": "The DFT code for the forces and phonopy 4.13 for the interpolation, with our own scripts for the force constants and sums", "known_error": "In our tests of r²SCAN on insulators without moments, the highest optical frequency at Γ, without any longitudinal shift, was typically 1.3% from the measured one (91 crystals) and the entropy at 298 K 1.2% (62), with nine in ten within about 6 and 4%, but one soft polar mode was 30% too low."}, "notes": ["The force constants are from frozen waves at 4 distinct wavevectors, on a superlattice that is at least 16 Å across.", "The LO–TO splitting is from Born charges and ε∞ found by perturbation theory with r²SCAN.", "The optical frequencies at Γ are without the shift of the longitudinal modes.", "The sums over the modes are given whether or not the crystal survives to each temperature, and leave out anharmonicity and thermal expansion.", "But for a few atoms, the crystal's cell is nearly 3 copies of a smaller one.", "The smaller cell's bands and phonon branches are folded into this one's zone, so a gap may be direct, or a state or mode lie at Γ, only by that folding.", "An instability between the calculated wavevectors could be missed, as could a weak one to a uniform strain.", "The Debye temperature is that of a Debye spectrum with the same mean frequency, and can lie far from the usual one, which rests on the sound waves.", "The dispersion's lines are in the reciprocal axes of the conventional cell, and run from Γ up to the wave that doubles the primitive cell. A point with * is interpolated, which is least sure for the lowest branches, and can make a real mode imaginary. At ζ = 0 the longitudinal modes have their shift for that direction. Only the lowest and the highest modes are listed, and … stands for the rest.", "The remaining notes are on the crystal's structure and ground state.", "The gap in r²SCAN is typically 20 to 30% too narrow, by our tests."], "values": {"has_imaginary_modes": false, "highest_frequency_cm-1": 1355, "optical_frequencies_at_gamma_cm-1": [55, 109, 173, 173, 175, 175, 183, 183, 200, 203, 207, 207, 209, 209, 217, 217, 223, 223, 223, 232, 237, 240, 267, 267, 272, 273, 273, 279, 279, 283, 285, 293, 293, 297, 297, 303, 305, 305, 307, 309, 311, 311, 319, 322, 322, 329, 329, 344, 350, 354, 354, 370, 370, 370, 376, 381, 384, 392, 392, 401, 401, 404, 404, 413, 414, 414, 417, 417, 418, 419, 427, 427, 438, 438, 438, 438, 449, 453, 453, 453, 457, 464, 469, 469, 471, 471, 480, 480, 481, 481, 482, 489, 489, 495, 495, 499, 502, 502, 507, 513, 513, 523, 523, 525, 525, 531, 532, 537, 541, 541, 544, 544, 551, 551, 555, 558, 564, 564, 573, 573, 576, 576, 577, 577, 584, 586, 593, 593, 593, 608, 620, 622, 622, 624, 627, 633, 644, 644, 654, 654, 670, 670, 673, 673, 697, 699, 699, 701, 701, 704, 706, 706, 721, 721, 722, 726, 728, 744, 749, 751, 751, 771, 776, 776, 784, 784, 789, 804, 804, 816, 822, 988, 993, 1322, 1322, 1335, 1335], "highest_longitudinal_frequency_at_gamma_cm-1": 1355, "frequencies_at_zone_boundary_cm-1": {"M": [57, 91, 112, 113, 130, 131, 148, 179, 182, 182, 183, 190, 193, 200, 204, 211, 212, 215, 224, 230, 235, 237, 238, 245, 245, 248, 254, 262, 264, 264, 279, 281, 283, 286, 290, 292, 296, 300, 304, 305, 306, 307, 311, 317, 326, 331, 333, 339, 343, 346, 346, 349, 357, 364, 368, 370, 373, 376, 377, 377, 381, 386, 387, 388, 392, 398, 405, 409, 410, 411, 413, 416, 416, 423, 426, 427, 427, 437, 445, 453, 456, 458, 459, 462, 462, 465, 465, 468, 472, 472, 472, 475, 480, 481, 486, 488, 492, 493, 500, 500, 506, 511, 513, 515, 518, 520, 529, 534, 535, 540, 544, 544, 552, 553, 557, 558, 559, 561, 561, 570, 572, 574, 576, 578, 583, 585, 590, 591, 592, 595, 598, 613, 617, 620, 626, 631, 632, 635, 635, 642, 649, 653, 653, 662, 674, 678, 683, 685, 697, 698, 700, 704, 705, 706, 718, 720, 723, 726, 730, 737, 751, 752, 762, 768, 774, 774, 780, 786, 792, 794, 801, 802, 838, 842, 989, 991, 1322, 1337, 1340, 1349], "L": [81, 81, 142, 142, 144, 144, 164, 164, 173, 173, 182, 182, 204, 204, 210, 210, 218, 218, 233, 233, 239, 239, 247, 247, 252, 252, 270, 270, 284, 284, 287, 287, 293, 293, 297, 297, 307, 307, 307, 307, 312, 312, 324, 324, 328, 328, 339, 339, 346, 346, 350, 350, 356, 356, 360, 360, 361, 361, 368, 368, 376, 376, 379, 379, 388, 388, 393, 393, 400, 400, 405, 405, 411, 411, 413, 413, 415, 415, 438, 438, 440, 440, 443, 443, 453, 453, 465, 465, 468, 468, 475, 475, 488, 488, 499, 499, 505, 505, 510, 510, 512, 512, 522, 522, 527, 527, 532, 532, 537, 537, 541, 541, 545, 545, 560, 560, 565, 565, 570, 570, 574, 574, 584, 584, 589, 589, 598, 598, 602, 602, 614, 614, 624, 624, 629, 629, 633, 633, 644, 644, 654, 654, 663, 663, 664, 664, 685, 685, 695, 695, 704, 704, 710, 710, 715, 715, 717, 717, 736, 736, 751, 751, 768, 768, 772, 772, 777, 777, 792, 792, 803, 803, 837, 837, 989, 989, 1329, 1329, 1339, 1339], "A": [91, 91, 106, 106, 106, 106, 173, 173, 176, 176, 176, 176, 217, 217, 217, 217, 222, 222, 239, 239, 245, 245, 246, 246, 246, 246, 267, 267, 267, 267, 279, 279, 288, 288, 288, 288, 307, 307, 313, 313, 313, 313, 331, 331, 331, 331, 333, 333, 344, 344, 349, 349, 349, 349, 361, 361, 361, 361, 364, 364, 380, 380, 380, 380, 390, 390, 398, 398, 399, 399, 399, 399, 416, 416, 427, 427, 427, 427, 451, 451, 451, 451, 456, 456, 468, 468, 470, 470, 470, 470, 483, 483, 483, 483, 489, 489, 496, 496, 496, 496, 516, 516, 519, 519, 519, 519, 528, 528, 528, 528, 537, 537, 537, 537, 546, 546, 556, 556, 576, 576, 576, 576, 578, 578, 591, 591, 591, 591, 607, 607, 617, 617, 617, 617, 633, 633, 649, 649, 649, 649, 651, 651, 674, 674, 675, 675, 675, 675, 697, 697, 697, 697, 711, 711, 711, 711, 717, 717, 737, 737, 756, 756, 756, 756, 761, 761, 789, 789, 797, 797, 797, 797, 852, 852, 990, 990, 1328, 1328, 1328, 1328]}, "dispersion_cm-1": {"(ζ, 0, 0)": {"ζ = 0": [0, 0, 0, 56, 109, 173, 173, 175, 177, 183, 183, 200, 203, 207, 207, 209, 209, 217, 223, 223, 223, 232, "…", 988, 993, 1322, 1335, 1335, 1355], "ζ = 1/4*": [52, 61, 67, 102, 109, 158, 167, 176, 179, 180, 182, 186, 192, 196, 201, "…", 992, 1322, 1336, 1337, 1352], "ζ = 1/2": [57, 91, 112, 113, 130, 131, 148, 179, 182, 182, 183, 190, 193, 200, 204, "…", 991, 1322, 1337, 1340, 1349]}, "(ζ, ζ, 0)": {"ζ = 0": [0, 0, 0, 56, 109, 173, 173, 175, 177, 183, 183, 200, 203, 207, 207, 209, 209, 217, 223, 223, 223, 232, "…", 988, 993, 1322, 1335, 1335, 1355], "ζ = 1/3*": [58, 91, 129, 129, 129, 129, 130, 158, 183, 191, 191, 191, 191, 201, 201, 214, 222, 222, 228, 228, 228, 240, 244, "…", 842, 842, 990, 990, 1325, 1340, 1340, 1345], "ζ = 1/2": [57, 91, 112, 113, 130, 131, 148, 179, 182, 182, 183, 190, 193, 200, 204, "…", 991, 1322, 1337, 1340, 1349]}, "(0, 0, ζ)": {"ζ = 0": [0, 0, 0, 69, 109, 173, 173, 175, 175, 183, 183, 200, 204, 207, 207, 209, 209, 217, 217, 223, 223, 223, 232, 237, "…", 863, 988, 993, 1322, 1322, 1335, 1335], "ζ = 1/4*": [54, 54, 73, 103, 104, 151, 151, 174, 174, 182, 182, 196, 209, 215, 215, 215, 215, 226, 230, 230, 230, 230, 232, "…", 860, 989, 992, 1324, 1324, 1333, 1333], "ζ = 1/2": [91, 91, 106, 106, 106, 106, 173, 173, 176, 176, 176, 176, 217, 217, 217, 217, 222, 222, 239, 239, 245, 245, 246, 246, 246, 246, 267, 267, 267, 267, 279, 279, 288, 288, 288, 288, 307, 307, 313, 313, 313, 313, 331, 331, 331, 331, "…", 789, 789, 797, 797, 797, 797, 852, 852, 990, 990, 1328, 1328, 1328, 1328]}}, "density_of_states": {"bin_width_cm-1": 100, "percent_of_modes": [1, 6, 13, 17, 17, 18, 11, 11, 2, 1, 0, 0, 0, 2]}, "mean_frequency_cm-1": 492, "mean_frequency_by_element_cm-1": {"Ca": 197, "Al": 430, "Zr": 252, "B": 930, "O": 529}, "debye_temperature_of_the_mean_frequency_K": 944, "widest_gap_cm-1": 329, "branch_groups": [{"branches": 174, "range_cm-1": [0, 863], "kinetic_energy_percent": {"O": 60, "Al": 31}}, {"branches": 2, "range_cm-1": [988, 993], "kinetic_energy_percent": {"O": 99}}, {"branches": 4, "range_cm-1": [1322, 1355], "kinetic_energy_percent": {"B": 72, "O": 27}}], "zero_point_energy_meV_per_atom": 91.5, "vibrational_free_energy_meV_per_atom": {"50 K": 92, "100 K": 91, "200 K": 87, "298 K": 78, "600 K": 18, "1000 K": -113}, "vibrational_entropy_J_per_K_mol_atoms": {"50 K": 0.3, "100 K": 1.6, "200 K": 6.4, "298 K": 11.8, "600 K": 25.3, "1000 K": 37.1}, "isochoric_heat_capacity_J_per_K_mol_atoms": {"50 K": 0.7, "100 K": 3.6, "200 K": 11.0, "298 K": 16.0, "600 K": 21.9, "1000 K": 23.7}, "isochoric_specific_heat_at_298_K_J_per_g_K": 0.715, "mean_on_site_force_constant_N_per_m": {"Ca": 122, "Al": 338, "Zr": 441, "B": 661, "O": 301}, "rms_displacement_along_one_axis_at_298_K_Å": {"Ca": 0.111, "Al": 0.056, "Zr": 0.049, "B": 0.061, "O": 0.062}, "rms_displacement_along_one_axis_at_0_K_Å": {"Ca": 0.055, "Al": 0.042, "Zr": 0.03, "B": 0.049, "O": 0.049}, "rms_displacement_by_axis_at_298_K_Å": {"Ca": {"c": 0.168, "perpendicular to c": 0.067}, "Al": {"c": 0.053, "perpendicular to c": 0.058}, "Zr": {"c": 0.05, "perpendicular to c": 0.049}, "B": {"c": 0.071, "perpendicular to c": 0.055}, "O": {"c": 0.062, "perpendicular to c": 0.063}}}, "structure": {"cell": {"a": 8.723, "c": 8.463}, "sites": [["Ca", "2b", 0, 0, 0], ["Al", "6h", 0.005, 0.3371, 0.25], ["Al", "12i", 0.0182, 0.3614, 0.5782], ["Zr", "2c", "1/3", "2/3", 0.25], ["B", "2d", "2/3", "1/3", 0.25], ["O", "6h", 0.1098, 0.781, 0.25], ["O", "6h", 0.5525, 0.3987, 0.25], ["O", "12i", 0.1071, 0.8071, 0.5821], ["O", "12i", 0.118, 0.5229, 0.0927]], "relaxed_in": "r²SCAN", "starting_structure": "a calculated one from the Materials Project"}, "ground_state": {"method": "r²SCAN", "program": "dft", "energy_above_hull_meV_per_atom": 0, "magnetic_order": "none"}, "notes_on_the_results": {"notes": ["The zone's boundary is listed only where a wave doubles the cell. The softest mode there has 96% of its kinetic energy on Ca, and moves the atoms mostly along c. Ca moves furthest.", "The remaining notes are on the crystal's structure and ground state.", "The crystal's relaxation began in space group P6_3 with 60 atoms in the primitive cell, and ended within 0.03 Å of the higher symmetry of space group P6_3/m."]}, "run_times": {"this_property": ["r²SCAN single point, 149 runs: from 21 s (60 atoms, 48 k-points) to 94 s (120 atoms, 24 k-points) on 16 vCPUs, summing to 2.3 h.", "r²SCAN DFPT permittivity and Born charges with their ground state (60 atoms, 3×3×3 k-mesh, further k-points of its own for the field's response): 32 s on 16 vCPUs (AMD EPYC).", "phonopy, phonon spectrum and thermal properties from given force constants (60 atoms): 43 s on 4 vCPUs (Intel Xeon).", "phonopy, phonon density of states from given force constants (60 atoms): 7 s on 4 vCPUs (Intel Xeon).", "phonopy, phonon dispersion from given force constants (60 atoms): 4 s on 4 vCPUs (Intel Xeon).", "Together these used 37 vCPU-hours."]}}